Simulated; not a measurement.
{"formula": "Cd2BeO3", "space_group": "Cmc2_1", "property": "point defect", "of": {"defect": "In on Cd's site"}, "method": {"name": "HSE06 supercell at one k-point, with the atoms held where r²SCAN left them after a search in PBEsol, and corrected for its size", "program": "VASP 6.6.1, with our DFT code for the band gap and the permittivities, and pydefect 0.10.1 for the correction"}, "notes": ["Charges from +1 to −1 were calculated, in a supercell of 72 atoms whose images lie 9.9 Å apart. There, at one mean-value k-point, away from Γ, VASP relaxed ten defect structures with PBEsol, and then, with r²SCAN, the best at each charge that the defect held. A relaxation stops, often at its first step in the second functional, once it is predicted to gain under 4 meV more in the first or 8 meV in the second, and that gain is counted. One that runs out of steps may have up to 50 meV left. The size correction (after Kumagai and Oba) uses a static permittivity of 9.6 to 14.1 by axis.", "Only the nearest neighbours are listed, so longer bonds may be left out.", "A shallow level's depth isn't the hybrid's own, since the model takes its mass and permittivity from the study in r²SCAN.", "The remaining notes are on the crystal's structure and ground state.", "The gap of an oxide of Zn, Cd, In or tetravalent Sn in r²SCAN is often half the real one."], "caution": "Some of these results are doubtful; see the notes after them.", "values": {"host_band_gap_eV": 2.15, "stable_charges": [1, 0], "further_charges_may_be_stable": true, "transition_levels": [{"charges": "+1/0", "above_valence_band_eV": 2.12, "below_conduction_band_eV": 0.03, "kind": "shallow donor"}]}, "structure": {"cell": {"a": 10.066, "b": 5.78, "c": 4.972}, "sites": [["Cd", "8b", 0.1554, 0.186, 0], ["Be", "4a", 0, 0.3484, 0.4795], ["O", "4a", 0, 0.4127, 0.1562], ["O", "8b", 0.1367, 0.1936, 0.5453]], "relaxed_in": "r²SCAN", "starting_structure": "a calculated one from the Alexandria database"}, "ground_state": {"method": "r²SCAN", "program": "our DFT code", "energy_above_hull_meV_per_atom": 82, "magnetic_order": "none"}, "notes_on_the_results": {"notes": ["VASP then ran HSE06 on two of the defect's structures and on the perfect cell, with the atoms held. Those are the states that were stable in r²SCAN or might become so, and the hybrid hasn't tested any other charge. The valence-band top is the perfect cell's highest level, moved by r²SCAN's step from its k-point to the true top, and the gap of 2.1 eV is HSE06's by our DFT code.", "As the Fermi level rises through the gap, the defect's charge goes from +1 to 0. (+1/0) is shallow: no deeper state of its electron was found, and a hydrogen-like model with a calculated band mass of 0.26 free-electron masses binds it by roughly 0.03 eV. No negative state was found to be stable in the gap.", "Counting from the valence-band top, the study from r²SCAN's energies, in the same gap, has (+1/0) shallow, about 0.03 eV from the conduction-band bottom by a hydrogen-like model.", "At a charge of +1, it has 5 O at 2.10 to 2.39 Å, where Cd had 4 O at 2.18 to 2.27 Å.", "In HSE06 some of the charge is in a band at a charge of 0, so that state is left out.", "At a charge of −1 the extra electrons spread widely from each of the search's usual starting structures that settled in PBEsol, whose conduction band lies too low. So four distorted starting structures were relaxed again at a k-point where that band lies 1.07 eV higher. None gave a settled structure with those electrons localised in the gap. A DX centre isn't ruled out.", "These further numbers aren't settled. A state at a charge of 0 isn't counted, since some of the charge is in a band. If it is counted, then by HSE06's own states, at +1 and 0, (+1/0) lies 0.44 eV inside the conduction band. The energy of so spread an electron depends on the cell. At its one k-point, the perfect crystal's lowest empty level lies 0.78 eV above the conduction-band bottom, and the electron gains up to 0.15 eV by exchange with itself."], "on_the_method": {"known_error": "Twenty donors' levels were 0.13 eV from measured ones on average, but the eight deeper than 0.1 eV were 0.3 off and the worst 1.2."}}, "run_times": {"this_property": ["Our DFT code, r²SCAN single point (12 atoms, 72 k-points): 12 s on 4 vCPUs (Intel Xeon Platinum 8259CL).", "Our DFT code, HSE06 single point with band energies (12 atoms, 150 k-points, bands at 3 k-points): 47 s on 16 vCPUs (AMD EPYC).", "Our DFT code, r²SCAN single point with band energies (12 atoms, 150 k-points, bands at 4 k-points): 7 s on 4 vCPUs (AMD EPYC 9R45).", "Our DFT code, r²SCAN DFPT Γ-point phonons, permittivity and Born charges with their ground state (12 atoms, 160 k-points, further k-points of its own for the field's response): 1.7 min on 16 vCPUs (AMD EPYC).", "pydefect, finite-size charge corrections, 10 runs: 2 to 4 s each on 4 vCPUs, summing to 28 s.", "Its runs, timed or not, include those on the perfect crystal, and the semilocal search for the defect's structures."]}}